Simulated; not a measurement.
{"formula": "Nb2Pd2Pt", "space_group": "Immm", "property": "Bader charges", "method": {"name": "r²SCAN, with Bader's analysis of the density", "program": "our DFT code", "known_error": "In our tests on over 100 crystals, our DFT code's and VASP's mean charges of an element differed by 0.01 e in the median, and by about 0.3 e at most, in perchlorates, where our DFT code's match a calculation with all the electrons."}, "notes": ["A Bader charge is not an oxidation state: in a salt it's usually smaller, and in an alloy it also counts how the atoms share the space.", "Our own script averages the atoms' charges, and gives any maximum of the density on a bond between two like atoms of a non-metal or metalloid to those atoms.", "Electrons between the atoms, as in an electride, count as an atom's unless the density has a maximum there.", "The values leave out spin–orbit coupling."], "structure": {"cell": {"a": 2.784, "b": 4.005, "c": 14.217}, "sites": [["Nb", "4i", 0, 0, 0.3949], ["Pd", "4i", 0, 0, 0.2007], ["Pt", "2a", 0, 0, 0]], "relaxed_in": "r²SCAN", "starting_structure": "a calculated one from the Alexandria database"}, "values": {"mean_charges_e": {"Nb": 1.22, "Pd": -0.58, "Pt": -1.27}, "mean_basin_volumes_Å3": {"Nb": 13.3, "Pd": 16.3, "Pt": 19.9}}, "ground_state": {"method": "r²SCAN", "program": "our DFT code", "energy_above_hull_meV_per_atom": 30, "magnetic_order": "none"}, "run_times": {"this_property": ["Our DFT code, r²SCAN single point with Bader charges (5 atoms, 1,200 k-points): 17 s on 4 vCPUs (AMD EPYC)."]}}